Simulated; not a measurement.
{"formula": "Ir2Sn3", "space_group": "P6_3/mmc", "property": "electric field gradients and quadrupole couplings", "method": {"name": "r²SCAN", "program": "dft", "known_error": "These runs use's own PAW data, which differ from the ground state's."}, "notes": ["The gradients are for atoms at rest. Vzz is the tensor's principal value of largest size. A coupling is the size of eQVzz/h, for the isotope's tabulated quadrupole moment Q (Stone, IAEA, INDC(NDS)-0833, 2021). A site's number counts its element's sites in the structure's order.", "Spin–orbit coupling is left out, which can move the gradients at and beside Ir and Sn. In our tests it moved some heavy elements' by next to nothing, and Bi's in Bi₂Se₃ by over half."], "caution": "Some of these results are doubtful; see the notes after them.", "structure": {"cell": {"a": 4.231, "c": 13.31}, "sites": [["Ir", "4f", "1/3", "2/3", 0.1455], ["Sn", "2b", 0, 0, 0.25], ["Sn", "4f", "1/3", "2/3", 0.5672]], "relaxed_in": "r²SCAN", "starting_structure": "a calculated one from the Alexandria database"}, "values": {"sites": {"Ir": {"Vzz_1e21_V_per_m2": -21.8, "asymmetry": 0.0, "Vzz_axis": "along c (along its bonds to Ir and Sn)", "isotope": "191Ir", "quadrupole_coupling_size_MHz": 430, "highest_NQR_line_MHz": 215}, "Sn1": {"Vzz_1e21_V_per_m2": 10.7, "asymmetry": 0.0}, "Sn2": {"Vzz_1e21_V_per_m2": 0.74, "asymmetry": 0.0}}}, "ground_state": {"method": "r²SCAN", "program": "dft", "energy_above_hull_meV_per_atom": 21, "magnetic_order": "none"}, "notes_on_the_results": {"notes": ["By Löwdin's projections in the DFT code, Ir's d orbitals hold 8.23 electrons, and dxy + dx²−y² − (dxz + dyz)/2 − dz² is +0.07, with z along the axis of Vzz. These counts move charge from anions to cations, so they compare only between sites with like neighbours, and to about 0.03 electron. A positive imbalance makes Vzz more positive, but uneven p orbitals, which aren't counted, often outweigh it.", "The gradient at Ir is less sure than the known error says.", "At Sn1 and Sn2, a coarser mesh of k-points may change the gradient by up to a quarter, or by 0.04 × 10²¹ V/m² where it is small."]}, "run_times": {"this_property": ["r²SCAN single point with electric field gradients (10 atoms, 2,527 k-points): 3.2 min on 4 vCPUs (Intel Xeon).", "r²SCAN single point with electric field gradients on a coarser k-mesh as a check (10 atoms, 1,125 k-points): 39 s on 4 vCPUs (Intel Xeon).", "r²SCAN single point (10 atoms, 576 k-points): 24 s on 4 vCPUs (AMD EPYC).", "Together these used 17 vCPU-minutes."]}}